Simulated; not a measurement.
{"formula": "SrIn4", "space_group": "Cmcm", "property": "Bader charges", "method": {"name": "r²SCAN, with Bader's analysis of the density", "program": "our DFT code", "known_error": "In our tests on over 100 crystals, our DFT code's and VASP's mean charges of an element differed by 0.01 e in the median, and by about 0.3 e at most, in perchlorates, where our DFT code's match a calculation with all the electrons."}, "notes": ["Sites are numbered by element in the order of the structure's list, and are given only where an element's atoms differ by 0.05 e or more.", "A Bader charge is not an oxidation state: in a salt it's usually smaller, and in an alloy it also counts how the atoms share the space.", "Our own script averages the atoms' charges, and gives any maximum of the density on a bond between two like atoms of a non-metal or metalloid to those atoms.", "Electrons between the atoms, as in an electride, count as an atom's unless the density has a maximum there."], "caution": "The crystal's structure or ground state is in some doubt; see the notes after the results.", "values": {"mean_charges_e": {"Sr": 1.31, "In": -0.33}, "charges_of_unlike_sites_e": {"In1": -0.39, "In2": -0.19, "In3": -0.37}, "mean_basin_volumes_Å3": {"Sr": 20.4, "In": 30.4}}, "structure": {"cell": {"a": 4.509, "b": 16.634, "c": 7.584}, "sites": [["Sr", "4c", 0, 0.3851, 0.25], ["In", "4a", 0, 0, 0], ["In", "4c", 0, 0.5908, 0.25], ["In", "8f", 0, 0.1927, 0.0537]], "relaxed_in": "r²SCAN", "starting_structure": "a calculated one from the Alexandria database"}, "ground_state": {"method": "r²SCAN", "program": "our DFT code", "energy_above_hull_meV_per_atom": 77, "magnetic_order": "none"}, "notes_on_the_results": {"notes": ["The remaining notes are on the crystal's structure and ground state.", "The crystal lies 77 meV per atom above another structure of this formula, one from the Materials Project in space group I4/mmm."]}, "run_times": {"this_property": ["Our DFT code, r²SCAN single point with Bader charges (10 atoms, 360 k-points): 51 s on 4 vCPUs (Intel Xeon)."]}}